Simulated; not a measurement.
{"what": "The least recoil energy that knocks Cl off a surface, as in sputtering and in the ion step of plasma atomic layer etching", "surface": "hydroxylated monoclinic HfO₂(001), with 7.6 bridging OH per nm², then modified (OH replaced by Cl: 1 in the cell, or 0.9 per nm²)", "kick": "It's given to the Cl atom, along the outward normal.", "series": "Other records change the material, its ending, the modifier, its coverage, the kicked atoms or the angle.", "method": "Born–Oppenheimer molecular dynamics in plane-wave PAW DFT, with r²SCAN in VASP, a cutoff of 400 eV and no dipole correction. It has Γ alone, Gaussian smearing of 0.08 eV, whose free energy it follows, and the PAW files Cl, H, Hf_pv and O.", "search": "The kicked atoms are given one common velocity, and the rest start still, at 0 K. Velocity Verlet moves them on VASP's forces, with no thermostat and a time step that keeps each move under about 0.1 Å. As bonds stretch, the electrons are solved again from spin-polarised starts, and a lower state is taken. A trial near the threshold then goes back to about where that state became the lower. The energy that it still gains is added to the outward motion of the kicked atoms and their ligands. A trial ends once the leading atom has turned back, or has come clear, with whatever it carries, by 2.5 Å more than the covalent radii's sum and at least 4 Å, or by 0.8 Å less once it's over the whole slab and pulled by under 0.2 eV/Å. One that does neither in 1.6 ps or 700 steps, or that nears the slab's next image, counts as not leaving. One that is clear counts as leaving if it has energy to spare. That is its kinetic energy along the normal, less the binding that remains and the numerical drift of the total energy, of which a hot molecule, or one with atoms that weren't kicked, is charged only its rise's share. The binding comes from the slab and the fragment calculated apart, each neutral and as it stands. Kicks are tried until one that takes it off and one that doesn't lie within 6%. That assumes that a stronger kick never does less, which can fail where the atom runs into others or can take them with it. Where that seemed likely, a weaker kick was tried too.", "limits": "This is one site and one direction, and counts only the first flight. What leaves is taken to be neutral, and the electrons stay in their lowest state that was found. Their total spin is free to change, which a real flight may be too quick for, and would then cost more. There are no vibrations, which would spread the threshold, and no spin–orbit coupling, which would lower it for a heavy open-shell atom. It isn't the ion energy at which sputtering begins, since an ion passes on only part of its energy, and that has to be turned outwards.", "check_against_measurements": "Three thresholds in r²SCAN were checked against electron-beam damage. A threshold's largest part is the energy to free an atom, which was checked by 24 elements' cohesive energies, without zero-point or spin–orbit terms. In r²SCAN those are a mean of 0.36 eV (6%) off, and the differences between elements 0.51 eV (25%), of which 94% have the right sign. The three thresholds meet the marks that were set beforehand, and those differences miss theirs, of 20%. Neither check has a surface of this sort, so it's unchecked.", "slab": "Hf₃₂ClH₁₅O₇₁, over 106 Å². The slab was cut from the bulk crystal, with 4 trilayers, of which the lowest is held. Water was split on it, at places that were sought with the learned potential PET-MAD and ranked in r²SCAN+rVV10. Its back has the same ending, which is held too. The modified layer is the lowest, in r²SCAN+rVV10 in our DFT code, of those that learned potentials proposed after 5,050 trial structures. A plasma leaves a layer that is less ordered, and often thicker. Its lattice is r²SCAN+rVV10's, from our DFT code. Its free atoms were relaxed in r²SCAN in VASP, to a largest force of 0.03 eV/Å.", "threshold_in_r²SCAN": {"eV": 6.46, "between_eV": [6.185, 6.525], "found": "where the spare energy vanishes, by interpolation", "the_Cl_leaves_just_above_it_as": "Cl", "ratio_to_the_frozen_removal_energy": 1.21}, "doubts": ["Some of these results are doubtful; see the notes after them."], "the_kicked_atoms": {"about": "In r²SCAN, before the kick. Bonds are judged by distance, up to 1.25 times the covalent radii's sum, but none is counted between a compound's cations, and only one for an H on a non-metal. Bader's charges scatter by about 0.1 e between like atoms.", "kicked_mass_Da": 35.5, "depth_of_the_Cl_under_the_highest_atom_Å": 0.0, "bonds_to_the_rest_Å": {"Cl–Hf": [2.54, 2.75]}, "Bader_charges_e": {"the_kicked_Cl": -0.68, "mean_of_the_atoms_that_hold_it": {"Hf": 2.58}}, "the_slab's_gap_on_these_k_points_eV": 4.58}, "frozen_removal_energy": {"about": "The energy to take the kicked atoms far away with every atom frozen, theirs and the slab's, as single points on the r²SCAN structure. The slab and the free atoms are each neutral, and each the lowest that a few starting spins led to. The other methods start from r²SCAN's electronic states, and only rVV10 has long-range dispersion. Nothing relaxes, so it's more than a desorption energy.", "eV": {"r²SCAN": 5.33, "r²SCAN+rVV10": 5.48, "PBEsol": 5.5, "RPBE": 4.77, "HSE06": 5.23}, "the_methods": "agree that it costs energy", "spread_eV": 0.74, "spread_%_of_r²SCAN's": 13.8, "moments_in_r²SCAN_μB": {"free Cl": 1, "the slab that is left": 1.0}}, "trials_in_r²SCAN": [{"kick_eV": 6.185, "outcome": "Cl comes clear, but would fall back", "after_fs": 73, "steps_calculated": 49, "highest_rise_Å": 3.28, "kinetic_energy_along_the_normal_eV": 2.29, "binding_that_remains_eV": 2.5, "spare_eV": -0.29, "drift_of_the_total_energy_%_of_the_kick": 1.1}, {"kick_eV": 6.525, "outcome": "Cl leaves", "after_fs": 70, "steps_calculated": 47, "highest_rise_Å": 3.29, "kinetic_energy_along_the_normal_eV": 2.61, "binding_that_remains_eV": 2.48, "spare_eV": 0.06, "drift_of_the_total_energy_%_of_the_kick": 1.1}, {"kick_eV": 6.884, "outcome": "Cl leaves", "after_fs": 67, "steps_calculated": 45, "highest_rise_Å": 3.29, "kinetic_energy_along_the_normal_eV": 2.96, "binding_that_remains_eV": 2.46, "spare_eV": 0.44, "drift_of_the_total_energy_%_of_the_kick": 1.0}, {"kick_eV": 7.768, "outcome": "Cl leaves", "after_fs": 61, "steps_calculated": 41, "highest_rise_Å": 3.27, "kinetic_energy_along_the_normal_eV": 3.84, "binding_that_remains_eV": 2.42, "spare_eV": 1.35, "drift_of_the_total_energy_%_of_the_kick": 0.9}], "the_slowest_flight_that_left": {"about": "In r²SCAN, after the kick of 6.525 eV. The rise, the kinetic energy and the pull are along the normal, for the centre of mass of the kicked atoms with any ligands that hung on them, less any that have broken away. Their moment is that within the PAW spheres, which hold only part of it.", "columns": ["fs", "rise_Å", "kinetic_energy_eV", "the_cell's_potential_energy_eV", "pull_back_eV_per_Å", "moment_μB"], "rows": [[8.8, 0.52, 5.96, 0.56, 1.73, 0.0], [17.8, 1.01, 5.06, 1.4, 1.8, 0.0], [28.3, 1.53, 4.21, 2.16, 1.43, 0.0], [38.8, 2.02, 3.6, 2.67, 1.1, 0.0], [50.8, 2.53, 3.11, 3.05, 0.82, 0.0], [62.8, 3.01, 2.77, 3.35, 0.59, 0.0]], "hardest_pull_eV_per_Å": 1.87, "at_a_rise_of_Å": 0.85, "as_Cl_comes_clear": {"angle_from_the_normal_deg": 8, "kinetic_energy_of_its_sideways_motion_eV": 0.05, "kinetic_energy_of_the_slab_eV": 0.41, "largest_move_of_an_atom_of_the_slab_Å": 0.64}}, "least_energy_of_a_particle_that_could_give_the_kick": {"about": "By the kinematics of one elastic head-on collision, from the r²SCAN threshold. They hold only for one direct hit from behind the atom, as by an electron that has crossed a thin foil, and aren't thresholds for a plasma's ions.", "an_ion_eV": {"He": 17.7, "Ne": 6.99, "Ar": 6.49, "Kr": 7.73, "Xe": 9.65}, "an_electron_keV": 95.5}, "tests_of_the_method": {"The frozen removal energy in r²SCAN on a shifted 2×2 mesh": {"eV": 5.34, "difference_eV": 0.01, "difference_%": 0.2}}, "structure": {"about": "In Å, with atoms counted from 0.", "cell": [[10.179, 0.0, 0.0], [0.0, 10.368, 0.0], [0.0, 0.0, 25.6]], "symbols": ["H", "H", "H", "H", "O", "O", "O", "O", "H", "H", "H", "H", "O", "O", "O", "O", "O", "O", "O", "O", "Hf", "Hf", "Hf", "Hf", "Hf", "Hf", "Hf", "Hf", "O", "O", "O", "O", "O", "O", "O", "O", "O", "O", "O", "O", "O", "O", "O", "O", "Hf", "Hf", "Hf", "Hf", "Hf", "Hf", "Hf", "Hf", "O", "O", "O", "O", "O", "O", "O", "O", "O", "O", "O", "O", "O", "O", "O", "O", "Hf", "Hf", "Hf", "Hf", "Hf", "Hf", "Hf", "Hf", "O", "O", "O", "O", "O", "O", "O", "O", "O", "O", "O", "O", "O", "O", "O", "O", "Hf", "Hf", "Hf", "Hf", "Hf", "Hf", "Hf", "Hf", "O", "O", "O", "O", "O", "O", "O", "O", "H", "H", "H", "H", "O", "O", "H", "O", "H", "Cl", "H"], "positions": [[8.379, 7.145, 2.0], [3.289, 7.146, 2.0], [3.292, 1.962, 2.0], [8.381, 1.962, 2.001], [8.919, 6.507, 2.472], [3.829, 6.508, 2.472], [8.92, 1.324, 2.473], [3.831, 1.323, 2.473], [0.564, 5.377, 2.64], [0.565, 0.193, 2.641], [5.654, 0.192, 2.641], [5.653, 5.374, 2.643], [9.429, 9.07, 2.774], [4.34, 9.07, 2.774], [9.429, 3.885, 2.775], [4.339, 3.886, 2.775], [1.187, 5.975, 3.099], [6.277, 0.791, 3.099], [1.188, 0.791, 3.1], [6.276, 5.973, 3.1], [2.993, 4.966, 3.691], [8.083, 4.966, 3.691], [2.994, 10.15, 3.691], [8.083, 10.15, 3.691], [10.158, 7.59, 3.924], [5.069, 7.59, 3.924], [10.158, 2.406, 3.924], [5.069, 2.406, 3.925], [1.733, 8.621, 4.218], [6.823, 8.621, 4.218], [6.823, 3.437, 4.218], [1.733, 3.438, 4.218], [3.592, 6.409, 5.028], [8.681, 6.409, 5.028], [3.591, 1.225, 5.029], [8.681, 1.225, 5.029], [4.028, 9.074, 5.307], [9.119, 3.891, 5.308], [4.023, 3.89, 5.322], [9.117, 9.073, 5.308], [0.815, 6.827, 5.828], [5.901, 6.828, 5.832], [5.905, 1.644, 5.825], [0.814, 1.645, 5.827], [7.55, 7.953, 6.194], [2.461, 7.954, 6.192], [7.548, 2.774, 6.191], [2.455, 2.771, 6.2], [4.7, 5.406, 6.657], [9.796, 5.401, 6.651], [4.702, 0.22, 6.646], [9.791, 0.216, 6.647], [6.385, 4.261, 6.938], [1.298, 9.441, 6.934], [6.387, 9.441, 6.936], [1.303, 4.26, 6.948], [8.231, 6.512, 7.587], [3.136, 6.516, 7.585], [8.224, 1.33, 7.581], [3.137, 1.331, 7.58], [3.62, 9.028, 7.866], [8.709, 9.022, 7.87], [8.71, 3.841, 7.863], [3.616, 3.849, 7.915], [0.37, 6.084, 8.524], [5.452, 0.903, 8.515], [5.458, 6.093, 8.527], [0.365, 0.903, 8.512], [2.054, 10.133, 8.8], [2.052, 4.943, 8.83], [7.142, 10.128, 8.802], [7.144, 4.944, 8.807], [9.38, 7.579, 9.261], [4.293, 7.594, 9.254], [9.372, 2.396, 9.244], [4.298, 2.39, 9.273], [0.863, 8.689, 9.605], [5.953, 8.696, 9.612], [5.964, 3.487, 9.59], [0.873, 3.487, 9.605], [2.745, 6.454, 10.146], [7.81, 6.454, 10.155], [2.722, 1.278, 10.139], [7.811, 1.268, 10.143], [8.261, 9.12, 10.426], [3.17, 9.135, 10.42], [8.274, 3.937, 10.415], [3.163, 3.93, 10.538], [10.102, 6.926, 11.245], [4.996, 6.979, 11.264], [10.087, 1.744, 11.22], [5.011, 1.74, 11.245], [6.776, 7.955, 11.531], [1.671, 7.957, 11.521], [6.775, 2.756, 11.512], [1.641, 2.72, 11.522], [8.836, 0.204, 11.769], [3.748, 0.208, 11.771], [3.788, 5.441, 11.779], [8.84, 5.394, 11.77], [5.656, 4.459, 12.173], [0.472, 9.577, 12.312], [5.576, 9.582, 12.323], [0.503, 4.392, 12.306], [7.519, 6.502, 12.696], [2.396, 6.489, 12.672], [2.31, 1.218, 12.634], [7.511, 1.304, 12.688], [6.242, 5.024, 12.722], [6.195, 10.19, 12.784], [1.111, 10.218, 12.711], [1.121, 5.035, 12.721], [8.017, 3.85, 12.957], [8.007, 9.045, 12.971], [8.518, 8.405, 13.478], [2.926, 9.028, 12.957], [3.429, 8.392, 13.475], [3.114, 3.788, 13.584], [8.499, 3.224, 13.507]], "held_atoms": [0, 1, 2, 3, 4, 5, 6, 7, 8, 9, 10, 11, 12, 13, 14, 15, 16, 17, 18, 19, 20, 21, 22, 23, 24, 25, 26, 27, 28, 29, 30, 31, 32, 33, 34, 35], "kicked_atoms": [117], "direction_of_the_kick": [0, 0, 1], "moves_of_over_0.2_Å_by_the_end_of_the_trial_at_6.525_eV": {"O 87": [0.02, -0.06, 0.21], "O 100": [-0.22, -0.21, 0.3], "O 103": [0.12, -0.12, 0.18], "O 106": [0.29, 0.32, 0.1], "H 108": [-0.23, -0.39, 0.44], "H 110": [-0.05, -0.19, 0.23], "H 111": [0.05, -0.16, 0.31], "H 114": [-0.16, 0.08, 0.17], "H 116": [-0.41, 0.34, 0.36], "Cl 117": [0.01, 0.24, 3.3], "H 118": [-0.27, 0.24, 0.28]}}, "notes_on_the_results": {"doubts": ["At 6.525 eV, Cl came clear with no moment, though it has an odd number of electrons when neutral. So it's probably an ion there, and the binding that remains, 2.48 eV (38% of the kick), includes the cost of making it neutral. As an ion, it may leave after a weaker kick."]}, "run_times": ["r²SCAN relaxation in VASP (119 atoms): 704 s on 32 vCPUs (AMD EPYC).", "single point in VASP (r²SCAN), 8 runs (118 to 119 atoms): 89 to 752 s each on 32 vCPUs (AMD EPYC).", "single points of a free atom or molecule in VASP, in several spin states (r²SCAN) (1 atoms): 31 s on 16 vCPUs (AMD EPYC).", "a leg of a r²SCAN trajectory in VASP, 4 runs (119 atoms): 2,822 to 3,448 s each on 32 vCPUs (AMD EPYC, Intel Xeon).", "single points in VASP (r²SCAN, r²SCAN+rVV10, PBEsol, RPBE), 2 runs (118 to 119 atoms): 240 to 428 s each on 32 vCPUs (AMD EPYC).", "single points of a free atom or molecule in VASP, in several spin states (r²SCAN, r²SCAN+rVV10, PBEsol, RPBE) (1 atoms): 41 s on 16 vCPUs (AMD EPYC).", "r²SCAN single point in VASP, with Bader's charges by critic2 (119 atoms): 115 s on 32 vCPUs (AMD EPYC).", "single points in VASP (r²SCAN, HSE06), 2 runs (118 to 119 atoms): 677 to 1,539 s each on 32 vCPUs (AMD EPYC, Intel Xeon).", "single points of a free atom or molecule in VASP, in several spin states (r²SCAN, HSE06) (1 atoms): 42 s on 16 vCPUs (Intel Xeon)."]}